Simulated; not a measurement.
{"formula": "Hg2SnSiAs4", "space_group": "I-4", "property": "vacancy", "of": {"defect": "Si vacancy", "charge": 0}, "method": {"name": "r²SCAN+rVV10 supercell, relaxed in a fixed cell", "program": "dft", "known_error": "In 25 pure metals the vacancy's energy was 0.3 eV from the measured one on average and up to 1.1 eV off; no alloy or metallic compound was checked, and of magnetic compounds only two oxides, whose O vacancies were 0.3 and 0.9 eV too high."}, "notes": ["It is in a supercell of 64 atoms that repeats every 12.0 Å.", "In the compound the chemical potential of Si is at most its element's, and wherever it is lower, the vacancy costs less by as much.", "The values leave out spin–orbit coupling."], "caution": "The crystal's structure or ground state is in some doubt; see the notes after the results.", "structure": {"cell": {"a": 5.995, "c": 11.52}, "sites": [["Hg", "2a", 0, 0, 0], ["Hg", "2c", 0, 0.5, 0.25], ["Sn", "2b", 0, 0, 0.5], ["Si", "2d", 0, 0.5, 0.75], ["As", "8g", 0.2289, 0.2697, 0.6332]], "relaxed_in": "r²SCAN+rVV10", "starting_structure": "a calculated one from the Open Quantum Materials Database"}, "values": {"formation_energy_with_its_atom_put_in_its_element_eV": 1.45, "the_same_with_no_atom_moved_eV": 3.44, "element_as": "Si (space group Fd-3m)", "change_of_net_moment_muB": 0.0}, "ground_state": {"method": "r²SCAN+rVV10", "program": "dft", "energy_above_hull_meV_per_atom": 31, "magnetic_order": "none"}, "notes_on_the_results": {"notes": ["Relaxing moves the nearest atoms: 4 As by between 2.14 Å inwards and 0.09 Å outwards. The distances that shorten by 0.4 Å or more, to under 3.6 Å, are 3 As–As from 3.86 to 2.46 Å and 1 Hg–Sn from 4.24 to 2.90 Å. One further Hg atom moves by 1.0 Å.", "A learned potential (PET-OMat) gave DFT its first guess. It also pushed the atoms around this vacancy to look for other minima, and the lowest that it reached in that way led DFT to the form that counts. Such a search can miss a still lower one. Also relaxed: the same site from its first guess, 0.52 eV higher (its largest move is As's 0.69 Å and its shortest new contact is As–As at 2.54 Å). That comparison is only on the relaxation's coarser k-points.", "The remaining notes are on the crystal's structure and ground state.", "The ground state's bands, in r²SCAN+rVV10, touch or overlap only slightly, and that functional can close a real gap."]}, "run_times": {"this_property": ["The learned potential PET-OMat, relaxations of a supercell with a vacancy (63 atoms, 1 defect position): 42 s on 16 vCPUs (AMD EPYC).", "r²SCAN+rVV10 relaxation in a fixed cell, 3 runs (9 k-points): from 86 s (63 atoms, 10 steps) to 2.1 min (64 atoms, 9 steps) on 16 vCPUs (AMD EPYC), summing to 5.4 min.", "r²SCAN+rVV10 single point, 5 runs (63 atoms): from 61 s (9 k-points, spin-polarised) to 2.0 min (32 k-points) on 16 vCPUs, summing to 7.1 min.", "r²SCAN+rVV10 single point, 4 runs: from 18 s (8 atoms, 72 k-points) to 2.6 min (63 atoms, 9 k-points, spin-polarised) on 4 vCPUs, summing to 5.7 min.", "r²SCAN+rVV10 relaxation in a fixed cell (63 atoms, 9 k-points, 11 steps): 4.5 min on 4 vCPUs (Intel Xeon 6975P-C).", "Together these used 4.2 vCPU-hours.", "Its runs, timed or not, include those on the perfect crystal, but not any shared ones behind its element's energy."]}}